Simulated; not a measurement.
{"formula": "CuPtSbS3", "space_group": "P2_12_12_1", "property": "relaxed structure and formation energy", "method": {"name": "r²SCAN", "program": "our DFT code", "known_error": "On compounds other than oxides and halides in our tests, it missed measured formation enthalpies by 0.06 eV per atom and volumes by 1.6% on average. Its competing phases and elements may have used any of our builds. Put on one zero, their energies agreed within 0.13 meV per atom in nine of ten, but about one magnetic run in fifty ended in another state."}, "notes": ["A learned potential took the relaxation's first steps, and DFT finished it. No distortion of lower symmetry was looked for, except any that an order of spins or orbitals brings, so the crystal may be unstable against one.", "The values with spin–orbit coupling rest on a further run, with no atom moved. All the others leave it out. In our tests on six compounds, our DFT code and VASP differed by 0.01 eV per atom on average in the coupling's effect on the formation energy.", "The hull is built from a list of measured and predicted phases of these elements, in the same method. Most of those were relaxed by a learned potential and then loosely by DFT, which in a few left the potential's cell as it was.", "In our tests the cohesive energies of 22 transition metals missed by 0.4 eV per atom on average, and a compound carries its elements' errors in proportion.", "A label such as S1 counts that element's sites, in the structure's order.", "The formation energy is relative to fcc Cu, fcc Pt, rhombohedral Sb and orthorhombic S₈.", "Our list of phases has no other structure of this formula, so none was compared.", "r²SCAN puts Cu's and Ag's filled d levels too high, so such a compound's gap is typically 0.6 to 1.1 eV too narrow, and can close."], "structure": {"cell": {"a": 4.917, "b": 7.646, "c": 12.597}, "sites": [["Cu", "4a", 0.024, 0.1185, 0.4392], ["Pt", "4a", 0.0076, 0.6321, 0.7491], ["Sb", "4a", 0.0691, 0.124, 0.1316], ["S", "4a", 0.2337, 0.1302, 0.9131], ["S", "4a", 0.2374, 0.6304, 0.9131], ["S", "4a", 0.2445, 0.3797, 0.7054]], "relaxed_in": "r²SCAN", "before_relaxation": {"source": "a calculated one from the Open Quantum Materials Database", "space_group": "P2_12_12_1", "cell": {"a": 4.929, "b": 7.689, "c": 12.619}, "sites": [["Cu", "4a", 0.0265, 0.1139, 0.4405], ["Pt", "4a", 0.0077, 0.6365, 0.7485], ["Sb", "4a", 0.0801, 0.1198, 0.1329], ["S", "4a", 0.2375, 0.1361, 0.9136], ["S", "4a", 0.2394, 0.6336, 0.9125], ["S", "4a", 0.2459, 0.3838, 0.7052]]}}, "values": {"formation_energy_eV_per_atom": -0.429, "energy_above_hull_meV_per_atom": 0, "cohesive_energy_eV_per_atom": 3.93, "band_gap_eV": 0.75, "gap_is_direct": false, "least_direct_gap_eV": 0.82, "density_g_per_cm3": 6.68, "volume_Å3_per_atom": 19.73, "magnetic_order": "none", "formation_energy_with_spin_orbit_eV_per_atom": -0.417, "band_gap_with_spin_orbit_eV": 0.69, "least_direct_gap_with_spin_orbit_eV": 0.75, "dimensions_of_bonding": 3, "is_polar": false, "nearest_neighbours_Å": {"Cu–S": 2.26, "Pt–S": 2.32, "Sb–S": 2.56}, "neighbours": {"Cu": "4 S (1 at 2.26, 2 at 2.27 and 1 at 2.28 Å) [CuS₄ tetrahedron, angles 101 to 117°]", "Pt": "4 S at 2.32 to 2.36 Å and 2 Sb at 3.16 and 3.28 Å [PtS₄ square]", "Sb": "4 S (1 at 2.56, 2 at 2.60 and 1 at 2.87 Å) and 2 Pt at 3.16 and 3.28 Å [SbS₄, all to one side, with angles of 77 to 159°]", "S1": "1 Cu at 2.27 Å, 1 Pt at 2.36 Å and 2 Sb at 2.56 and 2.87 Å", "S2": "2 Cu at 2.26 and 2.27 Å, 1 Pt at 2.35 Å and 1 Sb at 2.60 Å", "S3": "1 Cu at 2.28 Å, 2 Pt at 2.32 and 2.33 Å and 1 Sb at 2.60 Å"}, "shortest_distances_of_other_pairs_Å": {"Cu–Cu": 3.53, "Cu–Sb": 3.65, "Pt–Pt": 3.82, "Cu–Pt": 3.83}, "lowest_mixture_of_other_formulas": [{"formula": "CuPtSbS2", "space_group": "Cmc2_1", "share_of_atoms": 0.449, "formation_energy_eV_per_atom": -0.457, "structure_is_by_analogy": true}, {"formula": "PtS2", "space_group": "P-3m1", "share_of_atoms": 0.231, "formation_energy_eV_per_atom": -0.45, "structure_is_from": "the Materials Project"}, {"formula": "Cu9Sb4S12", "space_group": "R3", "share_of_atoms": 0.214, "formation_energy_eV_per_atom": -0.347, "structure_is_by_analogy": true}, {"formula": "Sb2S3", "space_group": "Pnma", "share_of_atoms": 0.107, "formation_energy_eV_per_atom": -0.304, "structure_is_from": "the Materials Project"}], "energy_above_that_mixture_meV_per_atom": -13}, "notes_on_the_results": {"notes": ["Through its 4 S, Cu shares corners with 2 Cu (Cu–S–Cu 102°), 5 Pt and 5 Sb. Through its 4 S, Pt shares edges with 2 Sb, and corners with 5 Cu, 2 Pt (Pt–S–Pt 110°) and 1 Sb. Through its 4 S, Sb shares edges with 2 Pt, and corners with 5 Cu, 1 Pt and 2 Sb (Sb–S–Sb 114°).", "The relaxed crystal is itself among the listed phases, one from OQMD.", "No moments survive from a start with parallel spins.", "The band gap is indirect, from a point near k = (0, 0, 0.35) to a point near k = (0.26, 0, 0). The least direct gap lies at a point near k = (0.33, 0, 0). Here k is in the reciprocal axes of the conventional cell."]}, "run_times": {"relaxation_and_ground_state": ["The learned potential PET-MAD, first guess at the structure, which DFT may not use (24 atoms): 13 s on 4 vCPUs (AMD EPYC).", "Our DFT code, r²SCAN single point, 4 runs (24 atoms): from 31 s (30 k-points) to 54 s (24 k-points, spin-polarised) on 4 vCPUs (AMD EPYC), summing to 2.7 min.", "Our DFT code, r²SCAN relaxation (24 atoms, 40 k-points, 6 steps): 72 s on 4 vCPUs (Intel Xeon Platinum 8375C).", "Our DFT code, r²SCAN single point with band energies, 2 runs (24 atoms, 48 k-points): 19 s (bands at 23 k-points) and 50 s (bands at 85 k-points) on 16 vCPUs (AMD EPYC).", "Our DFT code, r²SCAN+SOC single point with band energies (24 atoms, 30 k-points, bands at 16 k-points): 45 s on 16 vCPUs (AMD EPYC).", "Together these used 47 vCPU-minutes."]}}